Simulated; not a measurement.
{"formula": "Bi4Ge3O12", "space_group": "I-43d", "property": "relaxed structure and ground state", "method": {"name": "PBEsol", "program": "dft", "in_general": "The crystal is relaxed with density functional theory in a plane-wave PAW code, using PBEsol, a GGA functional, with spin. DFT starts from a learned potential's guess (PET-MAD or PET-OMat) where that lies near the starting structure, and from the starting structure too where the guess goes far. A few collinear magnetic orders are tried wherever a moment survives, and the relaxation keeps the starting symmetry unless such an order lowers it. All this is at 0 K, for perfectly ordered crystals, without zero-point energy, spin–orbit coupling, a Hubbard U or long-range dispersion forces.", "caveats": ["Spin–orbit coupling, which is left out, may narrow this gap. In our tests on 266 insulators with bismuth, pooled over methods from PBE and r²SCAN to hybrids and G₀W₀, it took 0.45 eV off the gap in the median, and up to 1.7."]}, "structure": {"cell": {"a": 10.501}, "sites": [["Bi", "16c", 0.0852, 0.0852, 0.0852], ["Ge", "12a", 0.375, 0, 0.25], ["O", "48e", 0.0399, 0.1254, 0.6775]], "relaxed_in": "PBEsol", "starting_structure": "a measured one from the Crystallography Open Database", "before_relaxation": {"space_group": "I-43d", "cell": {"a": 10.524}, "sites": [["Bi", "16c", 0.0875, 0.0875, 0.0875], ["Ge", "12a", 0.375, 0, 0.25], ["O", "48e", 0.0377, 0.1233, 0.6805]]}}, "values": {"volume_Å3_per_atom": 15.24, "density_g_per_cm3": 7.15, "formation_energy_eV_per_atom": -1.528, "band_gap_eV": 3.56, "least_direct_gap_eV": 3.6, "magnetic_order": "none"}, "measured": ["Measured at an unlisted temperature: a = 10.524 Å (Kristallografiya 35, 361, 1990; COD 1536787). The relaxed volume is 0.7% smaller. In the measured cell, the relaxed fractional coordinates put every atom within 0.05 Å of its measured place."], "notes_on_the_results": {"notes": ["Relaxed Bi₄Ge₃O₁₂: space group I-43d, 38 atoms in the primitive cell, 15.24 Å³ per atom, 7.15 g/cm³", "Neighbours: Bi has 6 O (3 at 2.19 and 3 at 2.57 Å). Ge has 4 O at 1.76 Å [GeO₄ tetrahedron, angles 105 to 119°]. O has 1 Ge at 1.76 Å and 2 Bi at 2.19 and 2.57 Å. The shortest Bi–Ge distance is 3.61 Å and Bi–Bi 3.90 Å.", "Formation energy: −1.528 eV per atom, from rhombohedral Bi (space group R-3m), Ge (space group Fd-3m) and O₂ molecules.", "Magnetism: no moments survive from a start with parallel spins.", "Band gap (PBEsol): 3.56 eV, indirect, from H to a point near k = (0.73, 0.07, 0). At their nearest, the two edges' k-points lie 0.16 Å⁻¹ apart. The least direct gap is 3.60 eV, at a point near k = (0.8, 0, 0). Spin–orbit coupling, which is left out, may narrow this gap. In our tests on 266 insulators with bismuth, pooled over methods from PBE and r²SCAN to hybrids and G₀W₀, it took 0.45 eV off the gap in the median, and up to 1.7. Here k is in the reciprocal axes of the conventional cell."]}, "run_times": {"this_calculation": ["The learned potential PET-MAD, first guess at the structure, which DFT may not use (38 atoms): 11 s on 4 vCPUs (AMD EPYC).", "PBEsol single point, 2 runs (38 atoms): 30 s (4×4×4 k-mesh) and 68 s (3×3×3 k-mesh, spin-polarised) on 4 vCPUs (Intel Xeon).", "PBEsol relaxation (38 atoms, 3×3×3 k-mesh, 7 steps): 2.6 min on 4 vCPUs (Intel Xeon).", "PBEsol single point with band energies (38 atoms, 3×3×3 k-mesh, bands at 23 k-points): 23 s on 16 vCPUs (AMD EPYC).", "PBEsol single point with band energies (38 atoms, 3×3×3 k-mesh, bands at 11 k-points): 76 s on 4 vCPUs (Intel Xeon).", "Together these used 29 vCPU-minutes."]}}